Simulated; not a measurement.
{"formula": "YPtCu", "space_group": "Cmcm", "property": "plasma frequency and Fermi velocity", "method": {"name": "r²SCAN", "program": "The DFT code and BoltzTraP2 26.3.1", "known_error": "In our tests on 28 metals, its plasma frequencies missed the measured ones by 13% in the median and were mostly too high, most of all in the magnets Fe and FeSn, at 1.7 and 2.6 times the measured."}, "notes": ["BoltzTraP2 interpolated the bands from 2100 irreducible k-points. The sums over the Fermi surface are at 300 K, without spin–orbit coupling. The plasma frequency is Drude's, unscreened. All electrons are taken to have one mean free path λ, which isn't calculated. Correlations that make electrons heavier are left out."], "values": {"plasma_frequency_eV": 3.89, "rms_fermi_velocity_1e5_m_per_s": 4.84, "resistivity_times_mean_free_path_1e-16_ohm_m2": 17.4, "lowest_plasma_frequency_eV": 3.09, "highest_plasma_frequency_eV": 4.39, "resistivity_times_mean_free_path_along_best_axis_1e-16_ohm_m2": 14.8, "resistivity_times_mean_free_path_along_worst_axis_1e-16_ohm_m2": 26.1}, "structure": {"cell": {"a": 4.186, "b": 9.788, "c": 5.45}, "sites": [["Y", "4c", 0, 0.2965, 0.25], ["Pt", "4c", 0, 0.595, 0.25], ["Cu", "4a", 0, 0, 0]], "relaxed_in": "r²SCAN", "starting_structure": "a calculated one from the Alexandria database"}, "ground_state": {"method": "r²SCAN", "program": "dft", "energy_above_hull_meV_per_atom": 41, "magnetic_order": "none"}, "notes_on_the_results": {"notes": ["The plasma frequency is 4.39 eV along a, 4.07 along c and 3.09 along b, with a root mean square of 3.89. On their own k-mesh, these sums have 0.46 states per eV and atom at the Fermi level.", "The resistivity times λ is 14.8 × 10⁻¹⁶ Ω m² along a, 15.0 along c and 26.1 along b, with a harmonic mean of 17.4."]}, "run_times": {"this_property": ["r²SCAN single point with band energies (6 atoms, 384 k-points, bands at 120 k-points): 17 s on 4 vCPUs (AMD EPYC).", "r²SCAN single point with band energies, 7 runs (6 atoms, 384 k-points): from 10 s (bands at 320 k-points) to 13 s (bands at 1,050 k-points) on 16 vCPUs (AMD EPYC), summing to 81 s.", "BoltzTraP2, band interpolation and Boltzmann transport, 4 runs (6 atoms, 5 bands): from 7 s (120 irreducible k-points) to 22 s (2,100 irreducible k-points) on 4 vCPUs (Intel Xeon), summing to 45 s.", "Together these used 26 vCPU-minutes."]}}